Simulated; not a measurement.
{"formula": "SrMg2I6", "space_group": "C2/m", "property": "refractive index and optical absorption", "method": {"name": "r²SCAN with spin–orbit coupling, by independent particles, with the shift that would give HSE06's gap without the coupling, and without excitons, local fields or phonons", "program": "dft", "known_error": "In our tests it missed 15 measured gaps of compounds of Tl, Pb or Bi by 0.4 eV on average, mostly too low, and eight refractive indices were 4% too high."}, "notes": ["Each transition is smeared by 0.1 eV, which limits how well an onset is placed.", "Local fields would lower the index and the absorption most for light polarised perpendicular to its layers. In our tests on four layered semiconductors, that index less the one within the layers was 0.2 to 0.6 too high, so a large birefringence may be half the real one, and a small one many times too small or of the wrong sign.", "The onsets rest on HSE06's gap, which is too narrow in such halides, and leave out excitons, which lower a real edge and so take back part of that error. In our tests on five, that gap lay from 1.5 eV under the measured edge of absorption to 0.3 above it.", "The remaining notes are on the crystal's structure and ground state.", "The gap of a halide in r²SCAN+rVV10 is typically 25 to 35% too narrow, by our tests.", "With spin–orbit coupling a gap in r²SCAN+rVV10 is usually too narrow, so it needn't be nearer the real one than the gap without."], "structure": {"cell": {"a": 18.396, "b": 4.317, "c": 8.849, "beta": 101.6}, "sites": [["Sr", "2a", 0, 0, 0], ["Mg", "4i", 0.3294, 0, 0.6575], ["I", "4i", 0.1794, 0, 0.1167], ["I", "4i", 0.168, 0, 0.5711], ["I", "4i", 0.4924, 0, 0.7264]], "relaxed_in": "r²SCAN+rVV10", "starting_structure": "a calculated one from the Alexandria database"}, "values": {"refractive_index_at_long_wavelengths": 1.99, "electronic_permittivity": 3.95, "refractive_index_at_589_nm": 2.05, "refractive_index_at_589_nm_by_polarisation": {"at 34° from a": 2.02, "along b": 2.06, "at 46° from c": 2.06}, "birefringence_at_long_wavelengths": 0.036, "birefringence_at_589_nm": 0.042, "abbe_number": 23, "onset_of_direct_absorption_at_1_per_μm_eV": 4.14, "onset_above_band_gap_eV": 0.13, "onset_of_direct_absorption_at_10_per_μm_eV": 4.97, "direct_absorption_at_589_nm_per_μm": 0, "efficiency_of_an_ideal_solar_cell_0.5_μm_thick_by_direct_absorption_percent": 0.0}, "ground_state": {"method": "r²SCAN+rVV10", "program": "dft", "energy_above_hull_meV_per_atom": 31, "magnetic_order": "none"}, "notes_on_the_results": {"notes": ["Every transition is moved up by 0.37 eV, which without the coupling would make the least direct gap 4.32 eV, as in HSE06. The coupling narrows r²SCAN's least direct gap by 0.31 eV, to 3.64 eV, which the shift makes 4.01 eV. It narrows r²SCAN's band gap by 0.31 eV, and the same change turns the 4.32 eV in HSE06 into 4.01 eV.", "Some polarisation reaches 1 per μm at 4.06 eV, and at 4.40 eV all of them do, a spread of 0.34 eV. The first polarisation lies at 11° from c and the last along b, 90° apart.", "Up to 11 eV, the mean ε₂, smoothed by 0.1 eV, has a peak of 8.2 at 7.7 eV.", "Without the coupling, by the same functional and shift, absorption would reach 1 per μm at 4.45 eV, which is 0.13 eV above its band gap of 4.32 eV; the spread between polarisations would be 0.37 eV; the index at 589 nm would be 2.04; the Abbe number would be 23.4; a film's efficiency would be 0.0%."]}, "run_times": {"this_property": ["r²SCAN single point, 2 runs (9 atoms): 13 s (36 k-points) and 29 s (120 k-points) on 4 vCPUs (Intel Xeon).", "r²SCAN single point with band energies (9 atoms, 36 k-points, bands at 64 k-points): 14 s on 16 vCPUs (Intel Xeon).", "r²SCAN single point with band energies (9 atoms, 36 k-points, bands at 5 k-points): 13 s on 4 vCPUs (Intel Xeon).", "HSE06 single point with band energies (9 atoms, 25 k-points, bands at 6 k-points): 16 s on 16 vCPUs (Intel Xeon).", "r²SCAN+SOC single point with band energies (9 atoms, 36 k-points, with a search for the band edges over many further k-points): 16 s on 16 vCPUs (Intel Xeon).", "r²SCAN+SOC single point with independent-particle optics (9 atoms, 36 k-points, 972-point k-mesh for the optics, 260 bands): 10 min on 16 vCPUs (Intel Xeon).", "r²SCAN single point with independent-particle optics (9 atoms, 36 k-points, 972-point k-mesh for the optics, 130 bands): 57 s on 16 vCPUs (Intel Xeon).", "r²SCAN single point with independent-particle optics (9 atoms, 60 k-points, 30-point k-mesh for the optics, 130 bands, k·p interpolation between the k-points): 70 s on 4 vCPUs (Intel Xeon).", "Together these used 3.3 vCPU-hours."]}}